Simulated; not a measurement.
{"formula": "NbRh5Zn2", "space_group": "I4/mmm", "property": "orbital make-up of the electronic states", "method": {"name": "r²SCAN, with Löwdin's projections of the states", "program": "our DFT code", "known_error": "In our tests on 61 crystals, our DFT code and VASP agreed within 0.05 eV on a centre and 1 point on a share nine times in ten, but another choice of orbitals often changes a share by 10 to 60% of itself, and typically moves a centre by 0.1 eV, or by 0.3 for an early metal's d and 0.7 for a metal's p."}, "notes": ["Our DFT code projects the states on free atoms' orbitals, made orthogonal by Löwdin's method, and our own script averages over energy, so counts and shares are approximate.", "A shell's centre is the mean energy of the middle 80% of its filled states, over all its element's atoms, and its marks are the means around their 10% and 90% points. Its count includes its share of the bonds, so a formally empty shell has one too.", "In our tests against measurement (in arXiv:1505.05245 and arXiv:2007.11150), r²SCAN put the d states of Zn and Cd 1.6 to 3.2 eV too high.", "Energies are from the Fermi level, and states are counted down to −12 eV, or −17 for Nb 4d and Zn 3d. A shell may have gaps between its marks, so its centre is a mean and needn't be a level. Weight in a distant band can pull a mark far out, and the centre too.", "Densities of states are of both spins, and are converged to about 5%, except beside narrow peaks and in dips. Those at the Fermi level are averaged over about 0.1 eV, so beside a steep edge they take in its tail.", "The rest of the states lies in shells that aren't named, such as most elements' outer s, or in no orbital, as between the atoms. Most metals' empty p shells aren't projected on, so their neighbours' counts and shares take in part of that weight."], "values": {"filled_shells": {"Nb 4d": {"electrons_per_atom": 4.0, "centre_eV": -3.14, "lower_mark_eV": -5.2, "upper_mark_eV": -0.8}, "Rh 4d": {"electrons_per_atom": 8.4, "centre_eV": -2.72, "lower_mark_eV": -5.0, "upper_mark_eV": -0.8}, "Zn 3d": {"electrons_per_atom": 10.0, "centre_eV": -7.13, "lower_mark_eV": -7.5, "upper_mark_eV": -6.2}}, "states_at_the_fermi_level_per_eV_per_atom": 0.53, "mean_states_per_eV_per_atom_in_ranges_from_the_fermi_level": {"−1.5 to 0 eV": 1.0, "−0.3 to 0 eV": 0.54, "0 to 0.3 eV": 0.52, "0 to 1.5 eV": 0.5}, "shares_at_the_fermi_level_percent": {"Rh 4d": 72, "Nb 4d": 13, "Zn 3d": 1, "the rest": 15}, "states_at_the_fermi_level_per_eV_per_atom_of_its_element": {"Nb 4d": 0.54, "Rh 4d": 0.61, "Zn 3d": 0.017}}, "structure": {"cell": {"a": 3.983, "c": 14.037}, "sites": [["Nb", "2a", 0, 0, 0], ["Rh", "2b", 0, 0, 0.5], ["Rh", "8g", 0, 0.5, 0.1297], ["Zn", "4e", 0, 0, 0.2504]], "relaxed_in": "r²SCAN", "starting_structure": "a calculated one from the Alexandria database"}, "ground_state": {"method": "r²SCAN", "program": "our DFT code", "energy_above_hull_meV_per_atom": 21, "magnetic_order": "none"}, "notes_on_the_results": {"notes": ["Within 1.5 eV of the Fermi level the density of states, per eV and atom and averaged over about 0.1 eV, is highest (1.46) at −1.15 eV. Within 1.5 eV of the Fermi level it is lowest (0.33) at +1.35 eV."]}, "run_times": {"this_property": ["Our DFT code, r²SCAN single point with density of states (8 atoms, 9×9×9 k-mesh, 17×17×17 k-mesh for the density of states): 16 s on 16 vCPUs (AMD EPYC)."]}}